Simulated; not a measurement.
{"material": "amorphous SiO₂/largely crystalline HfO₂ with an oxide layer of 75% Sr and 25% Lu", "family": "dipole layers between amorphous silica and largely crystalline hafnia", "design": {"dopant": "Sr", "codopant": "Lu", "share": 25}, "added_cations_1e14_per_cm2": {"Lu": 1.81, "Sr": 5.44}, "method": "Learned potentials made this structure. NEP89 quenched the two films, and PET-MAD relaxed them, and then, with every mass set to 25 u, melted the middle of the stack at 5000 K, held it at 3200 K for 4.5 ps, cooled it to 1400 K in 9 ps and then to 100 K, and relaxed it. r²SCAN at 500 eV (PAW, Γ point, dipole correction) then relaxed it for up to 12 steps, towards 0.12 eV/Å. Atoms tagged 0 stayed where the potentials put them, and those tagged 2 moved as one body. The undoped stacks' and crystalline oxides' values were calculated beforehand in the DFT code, with the same PAW files. A threshold shift is the vacuum step of a blank, which is the same stack with a layer of HfO₂, less this stack's.", "check_against_measurements": "This method missed its check: for six elements, differences between mean shifts were 0.32 V off, where 0.25 was allowed and predicting no change gives 0.44. That supports a large change's direction, and not its size. The other quantities are unchecked. No measured shift was compared for Lu. Measured with Sr alone, in other stacks: the most negative of five caps of unknown dose (Kirsch et al., Applied Physics Letters, 2008), whose shifts were 0.25 to 0.6 V in size (Sivasubramani et al., VLSI Symposium 2007).", "limits": "There is no silicon channel, gate metal or fixed charge, and the layer was put at the interface by hand. The potentials have no explicit long-range electrostatics. PET-MAD's energies favour large dipoles more than r²SCAN's do, so it probably exaggerates differences between layers. The slab's free faces can set its gap. The melt's height is fixed by an assumed volume for each oxide, which the added thickness mostly repeats.", "note": "This is one small glass. Its step scatters from glass to glass by 0.6 to 1.2 V, depending on the layer, so only the mean of many is a prediction. A state's shares are as the DFT code divides it among the atoms, and another division would give other shares.", "zero_of_the_shifts": "The blank only adds HfO₂ to HfO₂, which should shift nothing, yet its vacuum step lies 0.26 ± 0.05 V from that of the stack with no layer, for an unknown cause. So the zero of these shifts is unsure by about that much, and those from the blank were mostly more negative than the measured ones.", "threshold_shift_of_all_cells_V": {"mean": -1.041, "standard_error": 0.085, "cells": 128, "mean_from_the_stack_with_no_layer": -0.776}, "r2SCAN": {"vacuum_step_hafnia_less_silica_eV": -0.254, "slab_gap_eV": 3.811, "highest_filled_state_shares": {"Si": 0.0, "O": 0.94, "Hf": 0.05, "Sr": 0.01, "Lu": 0.0}, "lowest_empty_state_shares": {"Si": 0.17, "O": 0.65, "Hf": 0.02, "Sr": 0.15, "Lu": 0.02}, "threshold_shift_V": -1.888, "largest_force_left_eV_per_angstrom": 0.07, "dopants": {"Lu": {"effective_coordination_number": 4.78, "oxygen_bond_angstrom": 2.17, "share_of_its_oxygens_on_Si": 0.44, "share_of_its_oxygens_on_Hf": 0.44}, "Sr": {"effective_coordination_number": 4.53, "oxygen_bond_angstrom": 2.505, "share_of_its_oxygens_on_Si": 0.48, "share_of_its_oxygens_on_Hf": 0.57}}, "Si_O_Si_bridges": 43, "oxygens_on_one_Si": 10, "O_O_bonds": 0}, "structure_from_the_learned_potentials": {"cell_angstrom": [10.5, 10.5, 29.0], "elements": "Si Si O O O Si O Si Si O O Si O O Si O O O O O O Si O O Si Si Si Si O O O Si O O O O Si O Si O O O O O Si O O O Si O O Si O Si O O Si O O O Si O Si O O O O O Si O Si O Hf O Hf O O O O O O O O O Hf Hf Hf Hf O O O O O O O Hf Hf Hf O O O O O Hf Hf O O O O Hf O Hf O O O Hf O Hf Hf O Hf O O Hf O O O O Hf Hf Hf O Hf O O O O O Hf O Hf O O O O O Sr Sr O O O O Sr O Lu Sr O Sr O Sr Lu", "tags": "11010011101110000100101101000010011000100000001101111100010111110011101111111111112121212122211211222122222122221212212212121221212111212111122211111111111111111", "positions_angstrom": [[5.571, 5.032, 12.222], [5.715, 7.532, 9.406], [6.332, 1.3, 5.107], [1.958, 3.923, 13.801], [5.314, 8.679, 8.314], [4.929, 1.329, 5.961], [1.799, 3.379, 11.198], [7.573, 4.067, 10.395], [3.724, 7.834, 16.403], [9.841, 3.925, 6.834], [2.447, 5.974, 12.229], [9.676, 7.67, 12.506], [8.658, 4.88, 11.286], [1.359, 10.039, 5.354], [8.41, 9.022, 7.301], [3.289, 8.158, 5.534], [5.456, 6.79, 6.33], [6.114, 4.73, 10.699], [3.045, 9.826, 7.546], [9.927, 9.384, 6.872], [4.47, 6.62, 9.909], [8.284, 3.799, 7.296], [1.783, 0.804, 10.491], [2.451, 8.878, 16.344], [10.483, 0.13, 5.999], [1.752, 6.919, 11.058], [7.74, 1.018, 5.881], [6.879, 6.454, 7.025], [4.402, 2.863, 6.041], [0.426, 1.409, 6.869], [9.975, 1.827, 10.919], [3.821, 6.833, 6.313], [3.861, 0.31, 5.27], [4.212, 4.042, 12.445], [8.446, 1.099, 13.0], [8.003, 7.577, 6.696], [0.567, 2.962, 7.26], [3.082, 6.84, 7.791], [0.943, 2.24, 10.343], [7.867, 2.301, 6.868], [8.279, 9.181, 8.893], [9.19, 0.723, 5.128], [6.716, 6.516, 8.644], [3.444, 5.372, 5.686], [4.472, 10.071, 8.32], [1.948, 3.514, 6.686], [7.629, 0.24, 10.739], [4.089, 10.328, 9.863], [2.856, 9.693, 5.916], [5.278, 6.484, 12.721], [7.436, 2.611, 11.087], [3.405, 5.83, 8.957], [6.44, 8.322, 10.612], [8.501, 1.438, 11.46], [8.104, 3.951, 8.887], [0.556, 2.949, 8.878], [3.469, 4.04, 6.636], [2.012, 5.918, 9.79], [7.447, 10.14, 6.663], [10.387, 8.547, 13.635], [2.529, 4.286, 12.37], [3.588, 10.344, 12.409], [8.442, 4.939, 12.904], [8.713, 6.548, 13.274], [3.98, 4.497, 8.141], [5.157, 0.792, 7.494], [9.382, 4.074, 13.801], [8.812, 8.618, 11.535], [2.897, 10.167, 10.979], [7.414, 4.981, 6.6], [7.818, 9.182, 10.427], [0.202, 6.95, 11.462], [7.567, 6.938, 19.749], [3.819, 7.536, 18.004], [7.54, 1.31, 19.664], [5.906, 4.688, 16.665], [9.258, 0.166, 19.751], [7.576, 0.112, 17.78], [0.954, 4.981, 18.896], [9.622, 4.702, 16.623], [0.553, 7.799, 18.201], [9.43, 2.664, 20.245], [2.358, 9.572, 23.884], [5.816, 7.922, 20.256], [2.356, 2.888, 22.359], [2.344, 3.606, 18.412], [5.855, 8.137, 22.365], [9.25, 9.283, 18.126], [4.106, 6.733, 21.879], [5.825, 2.704, 20.235], [9.357, 9.568, 23.889], [7.606, 9.255, 22.072], [2.355, 1.512, 23.831], [9.339, 8.018, 20.218], [0.725, 10.341, 18.14], [4.108, 0.222, 23.456], [2.299, 9.139, 18.582], [9.5, 3.881, 18.478], [2.356, 6.762, 23.834], [0.606, 9.255, 22.069], [0.609, 6.734, 21.878], [3.914, 10.307, 18.041], [0.606, 4.005, 22.066], [5.856, 2.889, 22.359], [7.607, 0.221, 23.457], [2.354, 4.32, 23.886], [7.604, 6.735, 21.878], [3.792, 4.916, 18.934], [4.105, 1.484, 21.875], [7.607, 5.472, 23.458], [0.609, 1.483, 21.873], [9.356, 2.888, 22.359], [9.077, 5.527, 19.579], [5.858, 4.316, 23.888], [5.922, 0.202, 19.882], [4.106, 5.472, 23.46], [7.608, 1.484, 21.874], [5.974, 10.297, 16.464], [0.607, 5.471, 23.457], [9.357, 6.759, 23.832], [0.557, 1.178, 19.763], [4.107, 4.006, 22.071], [2.371, 7.634, 20.158], [9.356, 8.138, 22.363], [7.159, 10.193, 14.935], [4.109, 9.258, 22.068], [9.356, 1.508, 23.828], [5.101, 8.496, 15.851], [2.357, 8.138, 22.362], [4.183, 1.076, 19.73], [0.607, 0.222, 23.455], [6.133, 5.553, 19.455], [4.306, 6.652, 19.767], [2.314, 2.555, 20.175], [5.856, 9.566, 23.893], [2.36, 10.492, 20.096], [9.357, 4.318, 23.886], [4.166, 2.461, 18.17], [5.698, 3.858, 18.443], [7.882, 7.707, 17.956], [0.384, 6.643, 19.786], [5.857, 1.506, 23.826], [7.607, 4.006, 22.069], [5.854, 6.757, 23.834], [0.499, 2.488, 18.188], [3.254, 6.63, 15.438], [0.628, 7.283, 15.796], [4.06, 4.32, 15.206], [9.559, 9.025, 16.217], [2.213, 3.462, 16.429], [4.909, 1.136, 15.503], [6.839, 4.52, 13.207], [5.909, 1.027, 13.299], [7.619, 2.979, 18.32], [9.337, 10.352, 14.575], [3.812, 8.044, 13.364], [2.351, 8.483, 11.017], [2.461, 0.897, 16.144], [0.206, 1.328, 15.145], [7.594, 6.163, 16.001], [0.313, 3.384, 15.187]]}, "structure_after_r2SCAN": {"cell_angstrom": [10.5, 10.5, 29.0], "elements": "Si Si O O O Si O Si Si O O Si O O Si O O O O O O Si O O Si Si Si Si O O O Si O O O O Si O Si O O O O O Si O O O Si O O Si O Si O O Si O O O Si O Si O O O O O Si O Si O Hf O Hf O O O O O O O O O Hf Hf Hf Hf O O O O O O O Hf Hf Hf O O O O O Hf Hf O O O O Hf O Hf O O O Hf O Hf Hf O Hf O O Hf O O O O Hf Hf Hf O Hf O O O O O Hf O Hf O O O O O Sr Sr O O O O Sr O Lu Sr O Sr O Sr Lu", "tags": "11010011101110000100101101000010011000100000001101111100010111110011101111111111112121212122211211222122222122221212212212121221212111212111122211111111111111111", "positions_angstrom": [[5.586, 5.097, 12.23], [5.732, 7.548, 9.416], [6.332, 1.3, 5.107], [1.929, 3.899, 13.768], [5.314, 8.679, 8.314], [4.929, 1.329, 5.961], [1.877, 3.411, 11.153], [7.574, 4.121, 10.397], [3.59, 7.845, 16.402], [9.841, 3.925, 6.834], [2.452, 5.998, 12.233], [9.715, 7.757, 12.502], [8.625, 5.035, 11.228], [1.359, 10.039, 5.354], [8.41, 9.022, 7.301], [3.289, 8.158, 5.534], [5.456, 6.79, 6.33], [6.092, 4.727, 10.703], [3.045, 9.826, 7.546], [9.927, 9.384, 6.872], [4.483, 6.636, 9.9], [8.284, 3.799, 7.296], [1.805, 0.828, 10.478], [2.305, 8.872, 16.326], [10.483, 0.13, 5.999], [1.783, 6.954, 11.062], [7.74, 1.018, 5.881], [6.879, 6.454, 7.025], [4.402, 2.863, 6.041], [0.426, 1.409, 6.869], [10.027, 1.884, 10.988], [3.821, 6.833, 6.313], [3.861, 0.31, 5.27], [4.231, 4.109, 12.487], [8.418, 1.102, 13.016], [8.003, 7.577, 6.696], [0.567, 2.962, 7.26], [3.082, 6.84, 7.791], [0.975, 2.269, 10.355], [7.867, 2.301, 6.868], [8.279, 9.181, 8.893], [9.19, 0.723, 5.128], [6.716, 6.516, 8.644], [3.444, 5.372, 5.686], [4.472, 10.071, 8.32], [1.948, 3.514, 6.686], [7.7, 0.314, 10.689], [4.106, 10.357, 9.854], [2.856, 9.693, 5.916], [5.287, 6.572, 12.648], [7.504, 2.69, 11.139], [3.414, 5.838, 8.965], [6.449, 8.377, 10.601], [8.538, 1.488, 11.492], [8.104, 3.951, 8.887], [0.556, 2.949, 8.878], [3.469, 4.04, 6.636], [2.022, 5.944, 9.794], [7.447, 10.14, 6.663], [10.414, 8.652, 13.623], [2.542, 4.311, 12.372], [3.609, 10.384, 12.404], [8.478, 5.039, 12.86], [8.793, 6.62, 13.287], [3.98, 4.497, 8.141], [5.157, 0.792, 7.494], [9.443, 4.104, 13.652], [8.809, 8.674, 11.542], [2.918, 10.194, 10.978], [7.414, 4.981, 6.6], [7.826, 9.242, 10.429], [0.235, 7.039, 11.456], [7.382, 6.911, 19.749], [3.666, 7.525, 17.996], [7.38, 1.288, 19.659], [5.787, 4.682, 16.685], [9.086, 0.132, 19.748], [7.45, 0.11, 17.753], [0.774, 4.936, 18.931], [9.47, 4.636, 16.588], [0.39, 7.754, 18.176], [9.262, 2.636, 20.228], [2.174, 9.53, 23.878], [5.632, 7.893, 20.247], [2.172, 2.845, 22.352], [2.177, 3.595, 18.421], [5.671, 8.094, 22.358], [9.088, 9.248, 18.127], [3.922, 6.691, 21.872], [5.636, 2.671, 20.222], [9.173, 9.526, 23.882], [7.422, 9.213, 22.065], [2.171, 1.469, 23.825], [9.16, 7.988, 20.201], [0.547, 10.302, 18.14], [3.924, 0.18, 23.45], [2.132, 9.119, 18.582], [9.346, 3.843, 18.46], [2.172, 6.72, 23.827], [0.422, 9.213, 22.062], [0.425, 6.692, 21.871], [3.749, 10.295, 18.037], [0.422, 3.963, 22.059], [5.672, 2.846, 22.352], [7.423, 0.179, 23.451], [2.17, 4.278, 23.879], [7.421, 6.693, 21.872], [3.625, 4.901, 18.914], [3.921, 1.442, 21.868], [7.423, 5.429, 23.451], [0.425, 1.441, 21.866], [9.172, 2.845, 22.352], [8.89, 5.513, 19.505], [5.674, 4.274, 23.881], [5.76, 0.182, 19.856], [3.922, 5.429, 23.453], [7.424, 1.441, 21.868], [5.87, 10.304, 16.441], [0.423, 5.429, 23.45], [9.173, 6.716, 23.825], [0.386, 1.146, 19.758], [3.923, 3.964, 22.064], [2.19, 7.607, 20.147], [9.172, 8.095, 22.356], [7.043, 10.184, 14.906], [3.926, 9.216, 22.061], [9.172, 1.465, 23.821], [4.962, 8.524, 15.849], [2.174, 8.096, 22.355], [4.019, 1.059, 19.724], [0.423, 0.18, 23.448], [5.953, 5.523, 19.476], [4.13, 6.628, 19.77], [2.144, 2.529, 20.169], [5.672, 9.523, 23.886], [2.19, 10.46, 20.09], [9.173, 4.276, 23.879], [3.991, 2.444, 18.144], [5.53, 3.838, 18.454], [7.684, 7.699, 17.956], [0.203, 6.618, 19.773], [5.674, 1.464, 23.819], [7.423, 3.964, 22.062], [5.67, 6.715, 23.827], [0.353, 2.45, 18.174], [3.166, 6.64, 15.415], [0.516, 7.255, 15.778], [3.946, 4.31, 15.253], [9.391, 8.954, 16.202], [2.059, 3.504, 16.426], [4.819, 1.157, 15.488], [6.88, 4.648, 13.206], [5.864, 1.086, 13.308], [7.453, 2.956, 18.327], [9.266, 10.353, 14.613], [3.818, 8.098, 13.402], [2.396, 8.512, 11.006], [2.384, 0.916, 16.18], [0.139, 1.322, 15.172], [7.471, 6.168, 16.018], [0.231, 3.382, 15.172]]}, "run_times": ["melt and quench of 2 cells with the learned potential PET-MAD, 64 runs (161 atoms): 2,335 to 5,266 s each on 4 vCPUs (AMD EPYC, Intel Xeon).", "r²SCAN relaxation, 128 runs (161 atoms): 110 to 1,275 s each on 16 vCPUs (AMD EPYC, Intel Xeon).", "HSE06 single point, 4 runs (161 atoms): 382 to 676 s each on 16 vCPUs (AMD EPYC)."]}